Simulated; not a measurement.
{"formula": "Ba3LaIr2O9", "space_group": "C2/c", "property": "Mössbauer parameters", "of": {"nucleus": "193Ir"}, "method": {"name": "r²SCAN", "program": "dft", "known_error": "These runs use the DFT code's usual PAW data, as the ground state did."}, "notes": ["The hyperfine field rests on the calculated magnetic order, leaves out its orbital and dipolar parts, which can be as large, and isn't given as a value. It has hardly been tested at this nucleus, and may be several times off.", "Spin–orbit coupling is left out, which can move the gradients at and beside Ir. In our tests it moved some heavy elements' by next to nothing, and Bi's in Bi₂Se₃ by over half.", "The gradients are those of the magnetic state, whose order, uneven filling of the orbitals or slight distortion can give a site a gradient or an asymmetry that the structure's symmetry forbids.", "The remaining notes are on the crystal's structure and ground state.", "Without a U, r²SCAN can turn an insulating oxide or halide with moments into a metal.", "r²SCAN can give a metal moments that are too large, or that the real one lacks, and can choose the wrong order."], "caution": "The crystal's structure or ground state is in some doubt; see the notes after the results.", "values": {"sites": {"Ir": {"isomer_shift_mm_per_s": -0.31, "quadrupole_splitting_mm_per_s": 4.82, "Vzz_1e21_V_per_m2": 31.2, "asymmetry": 0.12, "Vzz_axis": "along c", "contact_hyperfine_field_T": null}}}, "structure": {"cell": {"a": 5.97, "b": 10.305, "c": 15.022, "beta": 91.07}, "sites": [["Ba", "4e", 0, 0.0017, 0.25], ["Ba", "8f", 0.0047, 0.3338, 0.6022], ["La", "4a", 0, 0, 0], ["Ir", "8f", 0.0103, 0.3336, 0.1678], ["O", "4e", 0, 0.4923, 0.25], ["O", "8f", 0.0207, 0.1779, 0.0951], ["O", "8f", 0.2083, 0.4082, 0.415], ["O", "8f", 0.2386, 0.2569, 0.2564], ["O", "8f", 0.252, 0.4093, 0.1]], "relaxed_in": "r²SCAN", "starting_structure": "a calculated one from the Materials Project"}, "ground_state": {"method": "r²SCAN", "program": "dft", "energy_above_hull_meV_per_atom": 0, "magnetic_order": "ferromagnetic", "kind_of_order_is_decided_in_this_method": false}, "notes_on_the_results": {"notes": ["The parameters are for atoms at rest. Velocities are for the γ ray of 73 keV. The splitting has the sign of eQVzz, for the ground level's tabulated quadrupole moment Q of +751 mb (Stone, IAEA, INDC(NDS)-0833, 2021).", "At Ir the calculation gives a contact hyperfine field of −12.0 T, counted as positive along the crystal's net spin moment.", "By Löwdin's projections in the DFT code, Ir's d orbitals hold 6.93 electrons, and dxy + dx²−y² − (dxz + dyz)/2 − dz² is +0.41, with z along the axis of Vzz. These counts move charge from anions to cations, so they compare only between sites with like neighbours, and to about 0.03 electron. A positive imbalance makes Vzz more positive, but uneven p orbitals, which aren't counted, often outweigh it.", "The isomer shift is against Ir metal, from the density at the nucleus by a straight line that is fitted to the measured shifts of 7 sites. So few sites make the known error itself unsure, and five of them are complex ions, which we calculated in salts of our own choice.", "The remaining notes are on the crystal's structure and ground state.", "The magnetic order is undecided, since the lowest states are too close to rank with confidence."]}, "run_times": {"this_property": ["r²SCAN single point with electric field gradients (30 atoms, 252 k-points, spin-polarised): 7.6 min on 16 vCPUs (Intel Xeon).", "r²SCAN single point with electric field gradients on a coarser k-mesh as a check (30 atoms, 120 k-points, spin-polarised): 47 s on 16 vCPUs (Intel Xeon).", "r²SCAN single point (30 atoms, 243 k-points, spin-polarised): 2.2 min on 16 vCPUs (AMD EPYC).", "Together these used 2.8 vCPU-hours."]}}